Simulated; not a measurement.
{"material": "amorphous Al₀.₉Be₀.₁O₁.₂₄N₀.₁₄ on GaN", "family": "amorphous insulators on GaN and silicon carbide", "design": {"channel": "GaN", "host": "Al", "guest": "Be", "share": 0.1, "nitrogen": 0.1}, "what": "one periodic stack of amorphous Al₀.₉Be₀.₁O₁.₂₄N₀.₁₄ and GaN(0001), with two interfaces", "formula": "Al51Be6Ga120H18N129O78", "method": "Quenched from the melt with the learned potential PET-MAD, and partly relaxed in r²SCAN with the channel's inner planes held. The barriers use this stack's line-up, HSE06 edges for the channel, and dielectric-dependent PBE0 edges for the vibrating glass. The channel is two mirrored halves, whose backs are capped with hydrogen and face each other across a gap.", "check_against_measurements": {"summary": "Barriers for holes were compared with 18 photoemission values from three groups, mostly of simple oxides on GaN. A change of insulator within one group's values was 0.63 eV off, against 1.03 eV for predicting no change, but among the metal oxides alone it was hardly better than predicting no change. Barriers for electrons failed the same check (1.6 eV off, no better than no change), and oxynitrides, the interface's own dipole and the other properties are unchecked.", "properties": {"barrier for holes": {"bar": "missed, with an error in a change of 0.63 eV, where 0.5 was allowed and predicting no change gives 1.03", "least_change_taken_as_resolved": "0.65 eV"}}, "failed": {"barrier for electrons": "an error in a change of 1.63 eV, against a bar of 0.50 and 1.60 for predicting no change"}}, "known_limit": "Against 12 measured cases on GaN and SiC, ten of this method's conduction edges were within about 0.8 eV, as often high as low. MgO's was about 3 eV too low, and that of an oxide of Al and Ti 1.5 eV too high. So a change in the barrier for electrons between insulators was no better than predicting none.", "caveats": ["By our own rule, a cell is partly crystallised if its cations' strongest Bragg peak is over half a perfect crystal's. Glassy ones have 0.15 to 0.4 of it, and some lie between.", "The hybrid's gaps of these glasses can miss those of real films by about 2 eV either way. Silica's is 9.9 eV against a measured 8.9 (Afanas'ev and Stesmans, 2000), and MgO's barriers on GaN are 2.3 eV for holes and 0.1 for electrons, against a measured 1.2 and 2.8 (Supardan and colleagues, 2019)."], "against_photoemission": "This very pair wasn't compared. In the check's Al₂O₃ on GaN, the insulator's conduction edge over the channel's valence edge is 0.13 eV above the median of 3 series of measurements (whose values span 0.8 eV), and the barrier for holes is within 0.1 eV of the median of 2 series of measurements (whose values span 0.8 eV). Nitrogen moves the valence edge, and this design may miss by another amount.", "quench_ps": 13.8, "partly_crystallised": false, "strongest_bragg_peak_of_the_cations": 0.226, "barriers_ev": {"electrons": 2.148, "holes": 1.22}, "r2scan_gap_at_one_k_point_ev": 1.882, "largest_force_left_ev_angstrom": 0.082, "structure_from_learned_potential": {"lattice_angstrom": [[9.567, 5.524, 0.0], [-9.567, 5.524, 0.0], [0.0, 0.0, 45.537]], "sites_fractional": [["Ga", 0.9985, 0.4931, 0.6228], ["Ga", 0.1602, 0.8271, 0.6164], ["Ga", 0.9961, 0.998, 0.6142], ["Ga", 0.1666, 0.3315, 0.6171], ["Ga", 0.3358, 0.6639, 0.6168], ["Ga", 0.3286, 0.1638, 0.6147], ["Ga", 0.5003, 0.4959, 0.6153], ["Ga", 0.6635, 0.824, 0.6172], ["Ga", 0.4913, 0.9958, 0.6149], ["Ga", 0.6633, 0.3275, 0.614], ["Ga", 0.8351, 0.6688, 0.6164], ["Ga", 0.825, 0.1554, 0.6147], ["N", 0.1641, 0.6596, 0.6043], ["N", 0.3256, 0.9945, 0.6015], ["N", 0.1628, 0.1658, 0.6016], ["N", 0.333, 0.4973, 0.6016], ["N", 0.4995, 0.8315, 0.6031], ["N", 0.4971, 0.3286, 0.6012], ["N", 0.6666, 0.661, 0.6014], ["N", 0.8249, 0.9912, 0.6008], ["N", 0.6615, 0.1595, 0.6009], ["N", 0.8358, 0.4987, 0.6044], ["N", 1.0, 0.8329, 0.6009], ["N", 0.9951, 0.3282, 0.6045], ["Ga", 0.1659, 0.665, 0.5605], ["Ga", 0.3319, 0.999, 0.5588], ["Ga", 0.1661, 0.1671, 0.5589], ["Ga", 0.3332, 0.4996, 0.5592], ["Ga", 0.5003, 0.8328, 0.5596], ["Ga", 0.4996, 0.3331, 0.5586], ["Ga", 0.6671, 0.6662, 0.559], ["Ga", 0.8318, 0.9985, 0.5586], ["Ga", 0.6661, 0.1655, 0.5585], ["Ga", 0.8353, 0.5007, 0.5603], ["Ga", 0.0003, 0.8334, 0.5588], ["Ga", 0.9998, 0.3338, 0.5604], ["N", 0.0, 0.5, 0.5451], ["N", 0.1667, 0.8333, 0.5451], ["N", 0.0, 0.0, 0.5451], ["N", 0.1667, 0.3333, 0.5451], ["N", 0.3333, 0.6667, 0.5451], ["N", 0.3333, 0.1667, 0.5451], ["N", 0.5, 0.5, 0.5451], ["N", 0.6667, 0.8333, 0.5451], ["N", 0.5, 0.0, 0.5451], ["N", 0.6667, 0.3333, 0.5451], ["N", 0.8333, 0.6667, 0.5451], ["N", 0.8333, 0.1667, 0.5451], ["Ga", 0.0, 0.5, 0.5021], ["Ga", 0.1667, 0.8333, 0.5021], ["Ga", 0.0, 0.0, 0.5021], ["Ga", 0.1667, 0.3333, 0.5021], ["Ga", 0.3333, 0.6667, 0.5021], ["Ga", 0.3333, 0.1667, 0.5021], ["Ga", 0.5, 0.5, 0.5021], ["Ga", 0.6667, 0.8333, 0.5021], ["Ga", 0.5, 0.0, 0.5021], ["Ga", 0.6667, 0.3333, 0.5021], ["Ga", 0.8333, 0.6667, 0.5021], ["Ga", 0.8333, 0.1667, 0.5021], ["N", 0.1667, 0.6667, 0.488], ["N", 0.3333, 1.0, 0.488], ["N", 0.1667, 0.1667, 0.488], ["N", 0.3333, 0.5, 0.488], ["N", 0.5, 0.8333, 0.488], ["N", 0.5, 0.3333, 0.488], ["N", 0.6667, 0.6667, 0.488], ["N", 0.8333, 1.0, 0.488], ["N", 0.6667, 0.1667, 0.488], ["N", 0.8333, 0.5, 0.488], ["N", 0.0, 0.8333, 0.488], ["N", 1.0, 0.3333, 0.488], ["Ga", 0.1667, 0.6667, 0.445], ["Ga", 0.3333, 1.0, 0.445], ["Ga", 0.1667, 0.1667, 0.445], ["Ga", 0.3333, 0.5, 0.445], ["Ga", 0.5, 0.8333, 0.445], ["Ga", 0.5, 0.3333, 0.445], ["Ga", 0.6667, 0.6667, 0.445], ["Ga", 0.8333, 1.0, 0.445], ["Ga", 0.6667, 0.1667, 0.445], ["Ga", 0.8333, 0.5, 0.445], ["Ga", 0.0, 0.8333, 0.445], ["Ga", 1.0, 0.3333, 0.445], ["N", 0.0, 0.5, 0.431], ["N", 0.1667, 0.8333, 0.431], ["N", 0.0, 0.0, 0.431], ["N", 0.1667, 0.3333, 0.431], ["N", 0.3333, 0.6667, 0.431], ["N", 0.3333, 0.1667, 0.431], ["N", 0.5, 0.5, 0.431], ["N", 0.6667, 0.8333, 0.431], ["N", 0.5, 0.0, 0.431], ["N", 0.6667, 0.3333, 0.431], ["N", 0.8333, 0.6667, 0.431], ["N", 0.8333, 0.1667, 0.431], ["Ga", 0.0, 0.5, 0.388], ["Ga", 0.1667, 0.8333, 0.388], ["Ga", 0.0, 0.0, 0.388], ["Ga", 0.1667, 0.3333, 0.388], ["Ga", 0.3333, 0.6667, 0.388], ["Ga", 0.3333, 0.1667, 0.388], ["Ga", 0.5, 0.5, 0.388], ["Ga", 0.6667, 0.8333, 0.388], ["Ga", 0.5, 0.0, 0.388], ["Ga", 0.6667, 0.3333, 0.388], ["Ga", 0.8333, 0.6667, 0.388], ["Ga", 0.8333, 0.1667, 0.388], ["N", 0.1667, 0.6667, 0.374], ["N", 0.3333, 1.0, 0.374], ["N", 0.1667, 0.1667, 0.374], ["N", 0.3333, 0.5, 0.374], ["N", 0.5, 0.8333, 0.374], ["N", 0.5, 0.3333, 0.374], ["N", 0.6667, 0.6667, 0.374], ["N", 0.8333, 1.0, 0.374], ["N", 0.6667, 0.1667, 0.374], ["N", 0.8333, 0.5, 0.374], ["N", 0.0, 0.8333, 0.374], ["N", 1.0, 0.3333, 0.374], ["H", 0.3333, 1.0, 0.3516], ["H", 0.1667, 0.1667, 0.3516], ["H", 0.3333, 0.5, 0.3516], ["H", 0.5, 0.8333, 0.3516], ["H", 0.6667, 0.6667, 0.3516], ["H", 0.6667, 0.1667, 0.3516], ["H", 0.8333, 0.5, 0.3516], ["H", 0.0, 0.8333, 0.3516], ["H", 1.0, 0.3333, 0.3516], ["Ga", 0.0055, 0.4986, 0.9952], ["Ga", 0.1631, 0.8268, 0.0014], ["Ga", 0.0052, 0.002, 0.0027], ["Ga", 0.1699, 0.3356, 0.0012], ["Ga", 0.3406, 0.6716, 0.0008], ["Ga", 0.3369, 0.1667, 0.9998], ["Ga", 0.5085, 0.5131, 0.9982], ["Ga", 0.679, 0.8404, 0.0026], ["Ga", 0.5037, 0.0008, 0.9996], ["Ga", 0.6653, 0.3348, 0.0], ["Ga", 0.8379, 0.6682, 0.0031], ["Ga", 0.8347, 0.1698, 0.0029], ["N", 0.1683, 0.6623, 0.0135], ["N", 0.3342, 0.9969, 0.0134], ["N", 0.1729, 0.1699, 0.0142], ["N", 0.3396, 0.5041, 0.0135], ["N", 0.5076, 0.8373, 0.0141], ["N", 0.4996, 0.3396, 0.0131], ["N", 0.6723, 0.6699, 0.0157], ["N", 0.8415, 0.0076, 0.0159], ["N", 0.6638, 0.1687, 0.0146], ["N", 0.8385, 0.4984, 0.0126], ["N", 0.0021, 0.8333, 0.0163], ["N", 0.003, 0.3372, 0.0142], ["Ga", 0.166, 0.6649, 0.0566], ["Ga", 0.3336, 0.9995, 0.0567], ["Ga", 0.168, 0.1674, 0.0573], ["Ga", 0.335, 0.5008, 0.0568], ["Ga", 0.5008, 0.8341, 0.0572], ["Ga", 0.4998, 0.3346, 0.0565], ["Ga", 0.6667, 0.6663, 0.0579], ["Ga", 0.8345, 0.001, 0.0582], ["Ga", 0.6655, 0.1668, 0.0573], ["Ga", 0.8348, 0.499, 0.0564], ["Ga", 0.0004, 0.8333, 0.0583], ["Ga", 0.0008, 0.3351, 0.0569], ["N", 0.0, 0.5, 0.0711], ["N", 0.1667, 0.8333, 0.0711], ["N", 0.0, 0.0, 0.0711], ["N", 0.1667, 0.3333, 0.0711], ["N", 0.3333, 0.6667, 0.0711], ["N", 0.3333, 0.1667, 0.0711], ["N", 0.5, 0.5, 0.0711], ["N", 0.6667, 0.8333, 0.0711], ["N", 0.5, 0.0, 0.0711], ["N", 0.6667, 0.3333, 0.0711], ["N", 0.8333, 0.6667, 0.0711], ["N", 0.8333, 0.1667, 0.0711], ["Ga", 0.0, 0.5, 0.1141], ["Ga", 0.1667, 0.8333, 0.1141], ["Ga", 0.0, 0.0, 0.1141], ["Ga", 0.1667, 0.3333, 0.1141], ["Ga", 0.3333, 0.6667, 0.1141], ["Ga", 0.3333, 0.1667, 0.1141], ["Ga", 0.5, 0.5, 0.1141], ["Ga", 0.6667, 0.8333, 0.1141], ["Ga", 0.5, 0.0, 0.1141], ["Ga", 0.6667, 0.3333, 0.1141], ["Ga", 0.8333, 0.6667, 0.1141], ["Ga", 0.8333, 0.1667, 0.1141], ["N", 0.1667, 0.6667, 0.1281], ["N", 0.3333, 1.0, 0.1281], ["N", 0.1667, 0.1667, 0.1281], ["N", 0.3333, 0.5, 0.1281], ["N", 0.5, 0.8333, 0.1281], ["N", 0.5, 0.3333, 0.1281], ["N", 0.6667, 0.6667, 0.1281], ["N", 0.8333, 1.0, 0.1281], ["N", 0.6667, 0.1667, 0.1281], ["N", 0.8333, 0.5, 0.1281], ["N", 0.0, 0.8333, 0.1281], ["N", 1.0, 0.3333, 0.1281], ["Ga", 0.1667, 0.6667, 0.1711], ["Ga", 0.3333, 1.0, 0.1711], ["Ga", 0.1667, 0.1667, 0.1711], ["Ga", 0.3333, 0.5, 0.1711], ["Ga", 0.5, 0.8333, 0.1711], ["Ga", 0.5, 0.3333, 0.1711], ["Ga", 0.6667, 0.6667, 0.1711], ["Ga", 0.8333, 1.0, 0.1711], ["Ga", 0.6667, 0.1667, 0.1711], ["Ga", 0.8333, 0.5, 0.1711], ["Ga", 0.0, 0.8333, 0.1711], ["Ga", 1.0, 0.3333, 0.1711], ["N", 0.0, 0.5, 0.1852], ["N", 0.1667, 0.8333, 0.1852], ["N", 0.0, 0.0, 0.1852], ["N", 0.1667, 0.3333, 0.1852], ["N", 0.3333, 0.6667, 0.1852], ["N", 0.3333, 0.1667, 0.1852], ["N", 0.5, 0.5, 0.1852], ["N", 0.6667, 0.8333, 0.1852], ["N", 0.5, 0.0, 0.1852], ["N", 0.6667, 0.3333, 0.1852], ["N", 0.8333, 0.6667, 0.1852], ["N", 0.8333, 0.1667, 0.1852], ["Ga", 0.0, 0.5, 0.2281], ["Ga", 0.1667, 0.8333, 0.2281], ["Ga", 0.0, 0.0, 0.2281], ["Ga", 0.1667, 0.3333, 0.2281], ["Ga", 0.3333, 0.6667, 0.2281], ["Ga", 0.3333, 0.1667, 0.2281], ["Ga", 0.5, 0.5, 0.2281], ["Ga", 0.6667, 0.8333, 0.2281], ["Ga", 0.5, 0.0, 0.2281], ["Ga", 0.6667, 0.3333, 0.2281], ["Ga", 0.8333, 0.6667, 0.2281], ["Ga", 0.8333, 0.1667, 0.2281], ["N", 0.1667, 0.6667, 0.2422], ["N", 0.3333, 1.0, 0.2422], ["N", 0.1667, 0.1667, 0.2422], ["N", 0.3333, 0.5, 0.2422], ["N", 0.5, 0.8333, 0.2422], ["N", 0.5, 0.3333, 0.2422], ["N", 0.6667, 0.6667, 0.2422], ["N", 0.8333, 1.0, 0.2422], ["N", 0.6667, 0.1667, 0.2422], ["N", 0.8333, 0.5, 0.2422], ["N", 0.0, 0.8333, 0.2422], ["N", 1.0, 0.3333, 0.2422], ["H", 0.3333, 1.0, 0.2646], ["H", 0.1667, 0.1667, 0.2646], ["H", 0.3333, 0.5, 0.2646], ["H", 0.5, 0.8333, 0.2646], ["H", 0.6667, 0.6667, 0.2646], ["H", 0.6667, 0.1667, 0.2646], ["H", 0.8333, 0.5, 0.2646], ["H", 0.0, 0.8333, 0.2646], ["H", 1.0, 0.3333, 0.2646], ["O", 0.5154, 0.6005, 0.8155], ["Al", 0.6507, 0.3027, 0.8265], ["Al", 0.7229, 0.8671, 0.885], ["O", 0.5221, 0.9978, 0.9578], ["Al", 0.14, 0.2581, 0.9286], ["Al", 0.6715, 0.5103, 0.9406], ["Al", 0.6584, 0.1565, 0.7313], ["O", 0.1562, 0.6735, 0.7555], ["N", 0.593, 0.9282, 0.8148], ["O", 0.9423, 0.2037, 0.704], ["N", 0.016, 0.5006, 0.9505], ["N", 0.5389, 0.8329, 0.9097], ["Al", 0.9425, 0.1603, 0.7421], ["O", 0.8417, 0.911, 0.6984], ["O", 0.7407, 0.3683, 0.8623], ["O", 0.7966, 0.5355, 0.6957], ["Al", 0.8874, 0.065, 0.6779], ["O", 0.9127, 0.9928, 0.7521], ["Al", 0.1736, 0.9755, 0.942], ["O", 0.3707, 0.0033, 0.8044], ["O", 0.9826, 0.6602, 0.8677], ["Al", 0.2081, 0.5401, 0.9375], ["Al", 0.207, 0.2335, 0.7838], ["Al", 0.2111, 0.5126, 0.6755], ["O", 0.9302, 0.1683, 0.8203], ["O", 0.3018, 0.9403, 0.9212], ["Al", 0.9368, 0.3739, 0.6987], ["Al", 0.612, 0.6648, 0.7438], ["Al", 0.8934, 0.3111, 0.936], ["Al", 0.854, 0.5892, 0.7322], ["O", 0.2255, 0.9358, 0.7597], ["N", 0.0254, 0.5104, 0.6663], ["O", 0.3368, 0.6624, 0.7923], ["O", 0.257, 0.683, 0.9121], ["O", 0.7226, 0.2149, 0.9183], ["O", 0.5538, 0.3529, 0.8075], ["Al", 0.1351, 0.7113, 0.8479], ["Be", 0.8297, 0.8302, 0.6671], ["O", 0.8389, 0.6702, 0.9612], ["O", 0.0217, 0.4401, 0.7883], ["O", 0.1563, 0.1146, 0.9167], ["O", 0.5207, 0.492, 0.7528], ["Al", 0.261, 0.427, 0.8738], ["Al", 0.4554, 0.9575, 0.8314], ["O", 0.643, 0.5245, 0.8702], ["O", 0.1597, 0.8345, 0.6578], ["O", 0.3407, 0.2351, 0.7632], ["O", 0.2358, 0.3839, 0.8066], ["O", 0.4717, 0.913, 0.7539], ["Al", 0.2299, 0.3653, 0.7233], ["O", 0.0091, 0.8436, 0.9193], ["O", 0.5471, 0.73, 0.7135], ["Al", 0.5272, 0.5746, 0.853], ["Al", 0.2007, 0.8236, 0.7281], ["Al", 0.4773, 0.8467, 0.716], ["O", 0.8753, 0.7175, 0.6559], ["Al", 0.813, 0.543, 0.8768], ["Be", 0.6706, 0.1066, 0.945], ["O", 0.9751, 0.2328, 0.9149], ["Be", 0.0995, 0.5485, 0.7354], ["Al", 0.9661, 0.0276, 0.8304], ["Al", 0.9897, 0.673, 0.6762], ["O", 0.1926, 0.3519, 0.6575], ["Al", 0.5886, 0.7381, 0.9381], ["O", 0.8091, 0.1797, 0.9635], ["Al", 0.185, 0.9377, 0.7976], ["O", 0.3144, 0.1572, 0.6553], ["O", 0.2399, 0.2261, 0.7079], ["O", 0.4898, 0.312, 0.6983], ["O", 0.1814, 0.9832, 0.8667], ["Al", 0.5038, 0.6365, 0.6761], ["O", 0.9384, 0.4624, 0.7329], ["O", 0.1246, 0.7654, 0.811], ["O", 0.4988, 0.4838, 0.656], ["O", 0.0902, 0.325, 0.8601], ["O", 0.5612, 0.5785, 0.9583], ["O", 0.7825, 0.1141, 0.6556], ["O", 0.6047, 0.0185, 0.7048], ["Al", 0.4914, 0.8187, 0.782], ["O", 0.1663, 0.3532, 0.9614], ["O", 0.3595, 0.4854, 0.6977], ["O", 0.6567, 0.7641, 0.8543], ["O", 0.1365, 0.5601, 0.8333], ["N", 0.1002, 0.0505, 0.8015], ["O", 0.0253, 0.7296, 0.714], ["O", 0.7409, 0.7712, 0.9151], ["Al", 0.4822, 0.2288, 0.9344], ["O", 0.3334, 0.1367, 0.959], ["Al", 0.5029, 0.352, 0.8828], ["O", 0.1169, 0.2733, 0.7546], ["O", 0.7635, 0.27, 0.8054], ["O", 0.3843, 0.3801, 0.8636], ["Al", 0.386, 0.7429, 0.883], ["O", 0.6332, 0.3443, 0.9599], ["O", 0.7709, 0.1342, 0.8659], ["O", 0.9526, 0.9918, 0.6528], ["N", 0.4813, 0.1757, 0.8938], ["O", 0.0165, 0.9809, 0.963], ["O", 0.2394, 0.4273, 0.912], ["O", 0.1302, 0.8046, 0.9614], ["Al", 0.6584, 0.3781, 0.6856], ["Al", 0.7429, 0.1154, 0.8239], ["Al", 0.8532, 0.3685, 0.771], ["O", 0.4694, 0.0125, 0.6559], ["O", 0.5716, 0.1309, 0.8435], ["Al", 0.6565, 0.7878, 0.8139], ["O", 0.3841, 0.6016, 0.8662], ["O", 0.6157, 0.7732, 0.7728], ["O", 0.5159, 0.3949, 0.9203], ["O", 0.758, 0.4613, 0.7627], ["Al", 0.9824, 0.6615, 0.938], ["N", 0.9212, 0.0025, 0.8722], ["Be", 0.9448, 0.9598, 0.7827], ["Al", 0.3055, 0.9983, 0.6701], ["O", 0.8087, 0.1971, 0.7536], ["O", 0.3582, 0.686, 0.9596], ["N", 0.3335, 0.8504, 0.861], ["Be", 0.3659, 0.5418, 0.8031], ["Al", 0.641, 0.1279, 0.6711], ["Be", 0.8593, 0.8712, 0.7287], ["O", 0.8411, 0.8854, 0.8088], ["Al", 0.4115, 0.0311, 0.7662], ["Al", 0.5539, 0.3644, 0.7687], ["Al", 0.3499, 0.3259, 0.6758], ["Al", 0.3288, 0.9958, 0.8835], ["Al", 0.9417, 0.1809, 0.8768], ["O", 0.6538, 0.2893, 0.6533], ["O", 0.7387, 0.2729, 0.7], ["O", 0.8199, 0.5436, 0.9164], ["Al", 0.0745, 0.3767, 0.821], ["O", 0.6621, 0.7778, 0.657], ["O", 0.138, 0.4601, 0.7132], ["O", 0.7216, 0.8565, 0.9632], ["Al", 0.8679, 0.8398, 0.9447], ["N", 0.5312, 0.1926, 0.7485], ["O", 0.3038, 0.7714, 0.7074], ["O", 0.2998, 0.0102, 0.7084], ["Al", 0.6574, 0.1975, 0.8805], ["Al", 0.3901, 0.8448, 0.934], ["Al", 0.0564, 0.9751, 0.8898], ["O", 0.7939, 0.7165, 0.7391], ["Al", 0.3683, 0.1859, 0.7249], ["Al", 0.1546, 0.6279, 0.7932], ["O", 0.3615, 0.6511, 0.6575]]}, "structure_after_r2scan": {"lattice_angstrom": [[9.567, 5.524, 0.0], [-9.567, 5.524, 0.0], [0.0, 0.0, 45.537]], "sites_fractional": [["Ga", 0.999, 0.4948, 0.6226], ["Ga", 0.1609, 0.8291, 0.6162], ["Ga", 0.9964, 0.9995, 0.6141], ["Ga", 0.167, 0.3332, 0.6169], ["Ga", 0.3356, 0.665, 0.6167], ["Ga", 0.3288, 0.1652, 0.6146], ["Ga", 0.5003, 0.4973, 0.6152], ["Ga", 0.6639, 0.8256, 0.617], ["Ga", 0.4921, 0.9977, 0.615], ["Ga", 0.6637, 0.3293, 0.6141], ["Ga", 0.8352, 0.6704, 0.6162], ["Ga", 0.8254, 0.1567, 0.6147], ["N", 0.1644, 0.6613, 0.6042], ["N", 0.3265, 0.9962, 0.6014], ["N", 0.1633, 0.1673, 0.6015], ["N", 0.3333, 0.499, 0.6014], ["N", 0.4996, 0.8331, 0.6031], ["N", 0.4975, 0.33, 0.6012], ["N", 0.6667, 0.6624, 0.6013], ["N", 0.8251, 0.9927, 0.6005], ["N", 0.662, 0.1614, 0.6009], ["N", 0.8359, 0.5001, 0.6043], ["N", 0.0004, 0.8344, 0.6008], ["N", 0.9952, 0.3295, 0.6043], ["Ga", 0.1659, 0.6652, 0.5605], ["Ga", 0.3319, 0.9992, 0.5589], ["Ga", 0.1661, 0.1672, 0.559], ["Ga", 0.3333, 0.4998, 0.5592], ["Ga", 0.5004, 0.8331, 0.5597], ["Ga", 0.4997, 0.3333, 0.5587], ["Ga", 0.6671, 0.6663, 0.559], ["Ga", 0.8317, 0.9986, 0.5586], ["Ga", 0.6661, 0.1656, 0.5586], ["Ga", 0.8353, 0.501, 0.5604], ["Ga", 0.0003, 0.8336, 0.5588], ["Ga", 0.9998, 0.3339, 0.5604], ["N", 0.0, 0.5, 0.5451], ["N", 0.1667, 0.8333, 0.5451], ["N", 0.0, 0.0, 0.5451], ["N", 0.1667, 0.3333, 0.5451], ["N", 0.3333, 0.6667, 0.5451], ["N", 0.3333, 0.1667, 0.5451], ["N", 0.5, 0.5, 0.5451], ["N", 0.6667, 0.8333, 0.5451], ["N", 0.5, 0.0, 0.5451], ["N", 0.6667, 0.3333, 0.5451], ["N", 0.8333, 0.6667, 0.5451], ["N", 0.8333, 0.1667, 0.5451], ["Ga", 0.0, 0.5, 0.5021], ["Ga", 0.1667, 0.8333, 0.5021], ["Ga", 0.0, 0.0, 0.5021], ["Ga", 0.1667, 0.3333, 0.5021], ["Ga", 0.3333, 0.6667, 0.5021], ["Ga", 0.3333, 0.1667, 0.5021], ["Ga", 0.5, 0.5, 0.5021], ["Ga", 0.6667, 0.8333, 0.5021], ["Ga", 0.5, 0.0, 0.5021], ["Ga", 0.6667, 0.3333, 0.5021], ["Ga", 0.8333, 0.6667, 0.5021], ["Ga", 0.8333, 0.1667, 0.5021], ["N", 0.1667, 0.6667, 0.488], ["N", 0.3333, 1.0, 0.488], ["N", 0.1667, 0.1667, 0.488], ["N", 0.3333, 0.5, 0.488], ["N", 0.5, 0.8333, 0.488], ["N", 0.5, 0.3333, 0.488], ["N", 0.6667, 0.6667, 0.488], ["N", 0.8333, 1.0, 0.488], ["N", 0.6667, 0.1667, 0.488], ["N", 0.8333, 0.5, 0.488], ["N", 0.0, 0.8333, 0.488], ["N", 1.0, 0.3333, 0.488], ["Ga", 0.1667, 0.6667, 0.445], ["Ga", 0.3333, 1.0, 0.445], ["Ga", 0.1667, 0.1667, 0.445], ["Ga", 0.3333, 0.5, 0.445], ["Ga", 0.5, 0.8333, 0.445], ["Ga", 0.5, 0.3333, 0.445], ["Ga", 0.6667, 0.6667, 0.445], ["Ga", 0.8333, 1.0, 0.445], ["Ga", 0.6667, 0.1667, 0.445], ["Ga", 0.8333, 0.5, 0.445], ["Ga", 0.0, 0.8333, 0.445], ["Ga", 1.0, 0.3333, 0.445], ["N", 0.0, 0.5, 0.431], ["N", 0.1667, 0.8333, 0.431], ["N", 0.0, 0.0, 0.431], ["N", 0.1667, 0.3333, 0.431], ["N", 0.3333, 0.6667, 0.431], ["N", 0.3333, 0.1667, 0.431], ["N", 0.5, 0.5, 0.431], ["N", 0.6667, 0.8333, 0.431], ["N", 0.5, 0.0, 0.431], ["N", 0.6667, 0.3333, 0.431], ["N", 0.8333, 0.6667, 0.431], ["N", 0.8333, 0.1667, 0.431], ["Ga", 0.0, 0.5, 0.388], ["Ga", 0.1667, 0.8333, 0.388], ["Ga", 0.0, 0.0, 0.388], ["Ga", 0.1667, 0.3333, 0.388], ["Ga", 0.3333, 0.6667, 0.388], ["Ga", 0.3333, 0.1667, 0.388], ["Ga", 0.5, 0.5, 0.388], ["Ga", 0.6667, 0.8333, 0.388], ["Ga", 0.5, 0.0, 0.388], ["Ga", 0.6667, 0.3333, 0.388], ["Ga", 0.8333, 0.6667, 0.388], ["Ga", 0.8333, 0.1667, 0.388], ["N", 0.1667, 0.6667, 0.374], ["N", 0.3333, 1.0, 0.374], ["N", 0.1667, 0.1667, 0.374], ["N", 0.3333, 0.5, 0.374], ["N", 0.5, 0.8333, 0.374], ["N", 0.5, 0.3333, 0.374], ["N", 0.6667, 0.6667, 0.374], ["N", 0.8333, 1.0, 0.374], ["N", 0.6667, 0.1667, 0.374], ["N", 0.8333, 0.5, 0.374], ["N", 0.0, 0.8333, 0.374], ["N", 1.0, 0.3333, 0.374], ["H", 0.3333, 1.0, 0.3516], ["H", 0.1667, 0.1667, 0.3516], ["H", 0.3333, 0.5, 0.3516], ["H", 0.5, 0.8333, 0.3516], ["H", 0.6667, 0.6667, 0.3516], ["H", 0.6667, 0.1667, 0.3516], ["H", 0.8333, 0.5, 0.3516], ["H", 0.0, 0.8333, 0.3516], ["H", 1.0, 0.3333, 0.3516], ["Ga", 0.0047, 0.4994, 0.9948], ["Ga", 0.1624, 0.8277, 0.001], ["Ga", 0.0047, 0.0031, 0.0023], ["Ga", 0.1692, 0.3363, 0.001], ["Ga", 0.3385, 0.6723, 0.0007], ["Ga", 0.3366, 0.1679, 0.9995], ["Ga", 0.5078, 0.5146, 0.9978], ["Ga", 0.6783, 0.8414, 0.0021], ["Ga", 0.5029, 0.0013, 0.9993], ["Ga", 0.6643, 0.3359, 0.9997], ["Ga", 0.8372, 0.6694, 0.0027], ["Ga", 0.8339, 0.1709, 0.0026], ["N", 0.1666, 0.6631, 0.0135], ["N", 0.3337, 0.9977, 0.0132], ["N", 0.1725, 0.1707, 0.0141], ["N", 0.3391, 0.5053, 0.0133], ["N", 0.507, 0.8378, 0.014], ["N", 0.499, 0.3408, 0.013], ["N", 0.6718, 0.6711, 0.0154], ["N", 0.8409, 0.0085, 0.0157], ["N", 0.6631, 0.1697, 0.0145], ["N", 0.8377, 0.4995, 0.0124], ["N", 0.0016, 0.8344, 0.0162], ["N", 0.0025, 0.3382, 0.0141], ["Ga", 0.1657, 0.665, 0.0565], ["Ga", 0.3335, 0.9995, 0.0565], ["Ga", 0.1679, 0.1675, 0.0571], ["Ga", 0.335, 0.5008, 0.0566], ["Ga", 0.5008, 0.8342, 0.057], ["Ga", 0.4996, 0.3348, 0.0563], ["Ga", 0.6667, 0.6664, 0.0576], ["Ga", 0.8345, 0.0011, 0.0579], ["Ga", 0.6653, 0.1669, 0.0572], ["Ga", 0.8348, 0.4992, 0.0562], ["Ga", 0.0002, 0.8333, 0.0581], ["Ga", 0.0006, 0.3352, 0.0568], ["N", 0.0, 0.5, 0.0711], ["N", 0.1667, 0.8333, 0.0711], ["N", 0.0, 0.0, 0.0711], ["N", 0.1667, 0.3333, 0.0711], ["N", 0.3333, 0.6667, 0.0711], ["N", 0.3333, 0.1667, 0.0711], ["N", 0.5, 0.5, 0.0711], ["N", 0.6667, 0.8333, 0.0711], ["N", 0.5, 0.0, 0.0711], ["N", 0.6667, 0.3333, 0.0711], ["N", 0.8333, 0.6667, 0.0711], ["N", 0.8333, 0.1667, 0.0711], ["Ga", 0.0, 0.5, 0.1141], ["Ga", 0.1667, 0.8333, 0.1141], ["Ga", 0.0, 0.0, 0.1141], ["Ga", 0.1667, 0.3333, 0.1141], ["Ga", 0.3333, 0.6667, 0.1141], ["Ga", 0.3333, 0.1667, 0.1141], ["Ga", 0.5, 0.5, 0.1141], ["Ga", 0.6667, 0.8333, 0.1141], ["Ga", 0.5, 0.0, 0.1141], ["Ga", 0.6667, 0.3333, 0.1141], ["Ga", 0.8333, 0.6667, 0.1141], ["Ga", 0.8333, 0.1667, 0.1141], ["N", 0.1667, 0.6667, 0.1281], ["N", 0.3333, 1.0, 0.1281], ["N", 0.1667, 0.1667, 0.1281], ["N", 0.3333, 0.5, 0.1281], ["N", 0.5, 0.8333, 0.1281], ["N", 0.5, 0.3333, 0.1281], ["N", 0.6667, 0.6667, 0.1281], ["N", 0.8333, 1.0, 0.1281], ["N", 0.6667, 0.1667, 0.1281], ["N", 0.8333, 0.5, 0.1281], ["N", 0.0, 0.8333, 0.1281], ["N", 1.0, 0.3333, 0.1281], ["Ga", 0.1667, 0.6667, 0.1711], ["Ga", 0.3333, 1.0, 0.1711], ["Ga", 0.1667, 0.1667, 0.1711], ["Ga", 0.3333, 0.5, 0.1711], ["Ga", 0.5, 0.8333, 0.1711], ["Ga", 0.5, 0.3333, 0.1711], ["Ga", 0.6667, 0.6667, 0.1711], ["Ga", 0.8333, 1.0, 0.1711], ["Ga", 0.6667, 0.1667, 0.1711], ["Ga", 0.8333, 0.5, 0.1711], ["Ga", 0.0, 0.8333, 0.1711], ["Ga", 1.0, 0.3333, 0.1711], ["N", 0.0, 0.5, 0.1852], ["N", 0.1667, 0.8333, 0.1852], ["N", 0.0, 0.0, 0.1852], ["N", 0.1667, 0.3333, 0.1852], ["N", 0.3333, 0.6667, 0.1852], ["N", 0.3333, 0.1667, 0.1852], ["N", 0.5, 0.5, 0.1852], ["N", 0.6667, 0.8333, 0.1852], ["N", 0.5, 0.0, 0.1852], ["N", 0.6667, 0.3333, 0.1852], ["N", 0.8333, 0.6667, 0.1852], ["N", 0.8333, 0.1667, 0.1852], ["Ga", 0.0, 0.5, 0.2281], ["Ga", 0.1667, 0.8333, 0.2281], ["Ga", 0.0, 0.0, 0.2281], ["Ga", 0.1667, 0.3333, 0.2281], ["Ga", 0.3333, 0.6667, 0.2281], ["Ga", 0.3333, 0.1667, 0.2281], ["Ga", 0.5, 0.5, 0.2281], ["Ga", 0.6667, 0.8333, 0.2281], ["Ga", 0.5, 0.0, 0.2281], ["Ga", 0.6667, 0.3333, 0.2281], ["Ga", 0.8333, 0.6667, 0.2281], ["Ga", 0.8333, 0.1667, 0.2281], ["N", 0.1667, 0.6667, 0.2422], ["N", 0.3333, 1.0, 0.2422], ["N", 0.1667, 0.1667, 0.2422], ["N", 0.3333, 0.5, 0.2422], ["N", 0.5, 0.8333, 0.2422], ["N", 0.5, 0.3333, 0.2422], ["N", 0.6667, 0.6667, 0.2422], ["N", 0.8333, 1.0, 0.2422], ["N", 0.6667, 0.1667, 0.2422], ["N", 0.8333, 0.5, 0.2422], ["N", 0.0, 0.8333, 0.2422], ["N", 1.0, 0.3333, 0.2422], ["H", 0.3333, 1.0, 0.2646], ["H", 0.1667, 0.1667, 0.2646], ["H", 0.3333, 0.5, 0.2646], ["H", 0.5, 0.8333, 0.2646], ["H", 0.6667, 0.6667, 0.2646], ["H", 0.6667, 0.1667, 0.2646], ["H", 0.8333, 0.5, 0.2646], ["H", 0.0, 0.8333, 0.2646], ["H", 1.0, 0.3333, 0.2646], ["O", 0.5156, 0.6037, 0.8153], ["Al", 0.6533, 0.3069, 0.8264], ["Al", 0.7263, 0.8702, 0.8845], ["O", 0.5204, 0.999, 0.9577], ["Al", 0.1397, 0.261, 0.9284], ["Al", 0.6701, 0.512, 0.9403], ["Al", 0.659, 0.1584, 0.7314], ["O", 0.1563, 0.6762, 0.7554], ["N", 0.5948, 0.9322, 0.8146], ["O", 0.943, 0.2064, 0.7038], ["N", 0.0139, 0.5019, 0.95], ["N", 0.5389, 0.8351, 0.9096], ["Al", 0.9443, 0.1643, 0.7421], ["O", 0.8423, 0.9123, 0.6981], ["O", 0.7429, 0.3715, 0.8623], ["O", 0.7964, 0.5384, 0.6959], ["Al", 0.8882, 0.067, 0.678], ["O", 0.9147, 0.9967, 0.7517], ["Al", 0.1732, 0.9771, 0.9417], ["O", 0.3723, 0.0071, 0.8043], ["O", 0.9815, 0.6635, 0.867], ["Al", 0.2055, 0.5435, 0.937], ["Al", 0.2082, 0.2372, 0.7838], ["Al", 0.2118, 0.514, 0.6757], ["O", 0.9311, 0.1705, 0.8203], ["O", 0.3013, 0.9423, 0.9209], ["Al", 0.9372, 0.3764, 0.6987], ["Al", 0.6136, 0.668, 0.7439], ["Al", 0.8918, 0.3111, 0.9358], ["Al", 0.8552, 0.5926, 0.7324], ["O", 0.2274, 0.9398, 0.7597], ["N", 0.0253, 0.5121, 0.666], ["O", 0.3376, 0.667, 0.792], ["O", 0.2559, 0.6852, 0.9114], ["O", 0.7212, 0.2157, 0.9182], ["O", 0.5577, 0.3589, 0.8076], ["Al", 0.1353, 0.7148, 0.8477], ["Be", 0.8289, 0.8316, 0.6669], ["O", 0.8382, 0.6714, 0.9609], ["O", 0.0228, 0.4441, 0.7881], ["O", 0.1561, 0.1175, 0.9165], ["O", 0.5232, 0.4943, 0.7516], ["Al", 0.2608, 0.4308, 0.8737], ["Al", 0.4575, 0.9621, 0.8313], ["O", 0.6422, 0.5263, 0.8699], ["O", 0.1606, 0.8381, 0.6574], ["O", 0.3417, 0.2401, 0.7631], ["O", 0.2359, 0.3883, 0.8064], ["O", 0.4735, 0.9172, 0.7538], ["Al", 0.2324, 0.3695, 0.7237], ["O", 0.0095, 0.8456, 0.919], ["O", 0.5479, 0.7323, 0.7133], ["Al", 0.5274, 0.5777, 0.8528], ["Al", 0.2019, 0.8271, 0.7283], ["Al", 0.4785, 0.8494, 0.7162], ["O", 0.8757, 0.7193, 0.6556], ["Al", 0.8124, 0.5457, 0.8765], ["Be", 0.6686, 0.1085, 0.945], ["O", 0.9746, 0.235, 0.9144], ["Be", 0.0995, 0.5499, 0.7357], ["Al", 0.9673, 0.0295, 0.83], ["Al", 0.9891, 0.6751, 0.6764], ["O", 0.1922, 0.3541, 0.6571], ["Al", 0.5921, 0.7426, 0.9373], ["O", 0.8079, 0.1804, 0.9633], ["Al", 0.1865, 0.9424, 0.7977], ["O", 0.3137, 0.1588, 0.655], ["O", 0.2402, 0.2298, 0.7078], ["O", 0.4888, 0.3119, 0.6979], ["O", 0.1824, 0.9873, 0.8666], ["Al", 0.5036, 0.6383, 0.6761], ["O", 0.9388, 0.4656, 0.7326], ["O", 0.1258, 0.7692, 0.8108], ["O", 0.4969, 0.4851, 0.6557], ["O", 0.09, 0.3287, 0.8599], ["O", 0.5604, 0.5817, 0.9578], ["O", 0.7829, 0.1159, 0.6554], ["O", 0.6055, 0.021, 0.7047], ["Al", 0.493, 0.8229, 0.782], ["O", 0.1638, 0.3526, 0.9613], ["O", 0.3589, 0.4877, 0.6974], ["O", 0.6575, 0.7668, 0.8541], ["O", 0.1379, 0.5642, 0.8332], ["N", 0.1007, 0.0538, 0.801], ["O", 0.0264, 0.7334, 0.7138], ["O", 0.7434, 0.7746, 0.9146], ["Al", 0.4807, 0.2313, 0.934], ["O", 0.3324, 0.1382, 0.9588], ["Al", 0.5017, 0.354, 0.8825], ["O", 0.1178, 0.277, 0.7546], ["O", 0.7646, 0.2724, 0.8053], ["O", 0.3827, 0.3822, 0.8634], ["Al", 0.387, 0.7465, 0.8828], ["O", 0.632, 0.3463, 0.9596], ["O", 0.7707, 0.1368, 0.8658], ["O", 0.9506, 0.993, 0.6524], ["N", 0.4809, 0.1787, 0.8936], ["O", 0.0167, 0.982, 0.9627], ["O", 0.2381, 0.4309, 0.9119], ["O", 0.1288, 0.8053, 0.9611], ["Al", 0.6588, 0.3797, 0.6862], ["Al", 0.7442, 0.1186, 0.824], ["Al", 0.8542, 0.3721, 0.771], ["O", 0.4708, 0.0172, 0.6557], ["O", 0.5726, 0.1352, 0.8434], ["Al", 0.6575, 0.7907, 0.8136], ["O", 0.3843, 0.6048, 0.866], ["O", 0.6161, 0.7763, 0.7727], ["O", 0.5147, 0.3975, 0.92], ["O", 0.7604, 0.4657, 0.7629], ["Al", 0.9806, 0.6622, 0.9377], ["N", 0.9214, 0.0043, 0.8718], ["Be", 0.9458, 0.9622, 0.7823], ["Al", 0.3062, 0.0009, 0.6703], ["O", 0.8105, 0.2012, 0.7533], ["O", 0.3494, 0.6877, 0.9598], ["N", 0.3348, 0.8541, 0.8607], ["Be", 0.3656, 0.5464, 0.8033], ["Al", 0.6424, 0.1309, 0.6713], ["Be", 0.8612, 0.8745, 0.7286], ["O", 0.8419, 0.8867, 0.8085], ["Al", 0.4133, 0.0354, 0.7662], ["Al", 0.5549, 0.3679, 0.7687], ["Al", 0.3499, 0.3274, 0.6759], ["Al", 0.3293, 0.9988, 0.8833], ["Al", 0.9414, 0.1831, 0.8763], ["O", 0.6558, 0.2931, 0.6534], ["O", 0.7391, 0.2748, 0.7001], ["O", 0.8183, 0.5463, 0.916], ["Al", 0.0751, 0.3805, 0.8208], ["O", 0.6612, 0.7783, 0.6566], ["O", 0.1389, 0.4629, 0.7133], ["O", 0.7232, 0.8589, 0.9628], ["Al", 0.869, 0.8415, 0.9444], ["N", 0.5326, 0.1966, 0.7482], ["O", 0.3057, 0.7763, 0.7072], ["O", 0.2994, 0.0138, 0.7084], ["Al", 0.6569, 0.2006, 0.8805], ["Al", 0.3879, 0.8456, 0.9339], ["Al", 0.057, 0.9782, 0.8896], ["O", 0.7956, 0.7204, 0.7392], ["Al", 0.3679, 0.1892, 0.7252], ["Al", 0.1557, 0.632, 0.7931], ["O", 0.3608, 0.6518, 0.6571]]}, "definitions": "The barrier for holes is the channel's valence edge less the insulator's, and that for electrons is the insulator's conduction edge less the channel's. By our own rule, the glass's valence edge passes over one filled level for every 20 anions, which in oxides usually puts it 0.2 to 0.7 eV under the highest, and with nitrogen can put it further. Its conduction edge passes over up to as many empty levels that are spread over fewer than ten atoms.", "run_times": ["r²SCAN and HSE06 on the channel's crystal (4 atoms): 11 s on 16 vCPUs (Intel Xeon).", "melt, quench and vibrations of the glass with PET-MAD, 6 runs (124 atoms): 2,206 to 2,318 s each on 4 vCPUs (AMD EPYC).", "r²SCAN relaxation of the glass in the DFT code, 6 runs (124 atoms): 86 to 354 s each on 16 vCPUs (AMD EPYC, Intel Xeon).", "levels of the glass in the DFT code, once with HSE06 and twice with dielectric-dependent PBE0, 6 runs (124 atoms): 117 to 276 s each on 16 vCPUs (AMD EPYC, Intel Xeon).", "melt and quench of the insulator on the channel with PET-MAD, 10 runs (312 atoms): 999 to 1,919 s each on 16 vCPUs (AMD EPYC, Intel Xeon).", "r²SCAN relaxation of the stack in the DFT code, 10 runs (402 atoms): 303 to 909 s each on 16 vCPUs (AMD EPYC, Intel Xeon)."]}